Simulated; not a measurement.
{"formula": "Cr2O5", "space_group": "Pmmn", "property": "one free layer's structure and bands, and the energy to peel it off the crystal", "method": {"name": "r²SCAN+U+rVV10 (U = 1 eV on Cr), with HSE06 for the gap that is marked so", "program": "dft", "known_error": "Layers with moments or a Hubbard U are all but untested against measurement, and in our tests of r²SCAN+rVV10 on others its exfoliation energies lay within the wide scatter of measurements for three crystals and 35% under the one measurement for a fourth, the gaps of 11 monolayers were on average a fifth narrower than tunnelling spectra give on a substrate (which itself narrows them), and the ionisation energies of three dichalcogenides were within 0.15 eV of the usual values on a substrate, so that with the narrow gaps their affinities came out 0.4 to 0.6 eV too large, while wide-gap BN's ionisation energy was 1.5 eV too small. Those tests were all without HSE06."}, "notes": ["X lies along the layer's a, and Y along its b.", "Here k is in the reciprocal vectors of the layer's cell.", "The layer's gap and levels depend on the Hubbard U, and on the program: in our tests on three such layers, two programs' gaps differed by 0.03 to 0.5 eV.", "The layer's values leave out spin–orbit coupling.", "The free layer keeps the order of spins that it has within the crystal, and no other was tried.", "The shortest contact between the crystal's layers is O–O.", "The layer was relaxed with about 14 Å of vacuum between its images, keeping its symmetry, and wasn't tested for distortions or unstable vibrations. Its cell is converged to about 0.3% by its stress, with any steps made between relaxations in fixed cells.", "The space group and the ground state are the bulk crystal's, as are the sizes of the errors in the later notes, though their warnings about the method hold for the layer too.", "The remaining notes are on the crystal's structure and ground state.", "In our tests on oxides, the gap in r²SCAN with a U missed measured ones by 0.5 eV on average, and was about as often too wide as too narrow.", "r²SCAN+U+rVV10 can choose the wrong magnetic order, or give one to a crystal that really has none."], "caution": "Some of these results are doubtful; see the notes after them.", "structure": {"free_layer": {"layer_group_in_its_standard_setting": "pmmn", "cell": {"a": 3.629, "b": 10.446, "gamma": 90.0}, "columns": ["element", "x", "y", "height_Å", "moment_within_its_sphere_μB"], "atoms": [["Cr", 0.75, 0.0884, -0.717, 0.75], ["Cr", 0.75, 0.4116, -0.717, -0.74], ["Cr", 0.25, 0.5884, 0.717, -0.75], ["Cr", 0.25, 0.9115, 0.717, 0.74], ["O", 0.75, 0.0713, -2.248, -0.14], ["O", 0.75, 0.4287, -2.248, 0.14], ["O", 0.75, 0.25, -0.237, 0.0], ["O", 0.25, 0.0676, -0.207, -0.01], ["O", 0.25, 0.4324, -0.207, 0.01], ["O", 0.75, 0.5676, 0.207, 0.01], ["O", 0.75, 0.9324, 0.207, -0.01], ["O", 0.25, 0.75, 0.237, 0.0], ["O", 0.25, 0.5713, 2.248, 0.14], ["O", 0.25, 0.9287, 2.248, -0.14]], "relaxed_in": "r²SCAN+U+rVV10 (U = 1 eV on Cr)"}, "bulk_crystal": {"origin_choice": 2, "cell": {"a": 3.588, "b": 10.803, "c": 4.56}, "sites": [["Cr", "4e", 0.25, 0.0971, 0.1209], ["O", "2a", 0.25, 0.25, 0.9892], ["O", "4e", 0.25, 0.1013, 0.4597], ["O", "4e", 0.25, 0.5693, 0.9887]], "relaxed_in": "r²SCAN+U+rVV10 (U = 1 eV on Cr)", "starting_structure": "a calculated one from the Alexandria database"}}, "values": {"exfoliation_energy_meV_per_Å2": 18.7, "exfoliation_energy_meV_per_atom": 52, "layer_band_gap_eV": 1.71, "layer_gap_is_direct": false, "layer_least_direct_gap_eV": 1.84, "layer_valence_top_at": "Y", "layer_conduction_bottom_at": "a point near k = (0.3, 0.47)", "layer_band_gap_hse06_eV": 3.17, "layer_ionisation_energy_eV": 7.51, "layer_electron_affinity_eV": 5.8, "layer_magnetic_order": "antiferromagnetic", "layer_thickness_between_outermost_nuclei_Å": 4.5, "layer_strain_when_freed_percent": {"least": -3.3, "greatest": 1.1}, "layer_spacing_in_the_crystal_Å": 4.56, "shortest_contact_between_layers_Å": 2.85}, "ground_state": {"method": "r²SCAN+U+rVV10", "program": "dft", "energy_above_hull_meV_per_atom": 111, "magnetic_order": "antiferromagnetic"}, "notes_on_the_results": {"notes": ["Where the edges lie is less sure than the gap, since other valleys may come close.", "In HSE06, by the DFT code, at the same positions and without spin–orbit coupling, the layer's gap is 3.17 eV. The crystal's gap in HSE06 is 2.99 eV.", "Its electrons with a Hubbard U keep the orbitals that they fill in the crystal.", "The remaining notes are on the crystal's structure and ground state.", "Only estimates put some other structures of this formula higher, so one may still be lower. They rest on stored DFT results in the DFT code's r²SCAN+U, shifted by a fit to the scale of the DFT code's r²SCAN+U+rVV10. Only the shift depends on structures that a learned potential relaxed."]}, "run_times": {"this_property": ["r²SCAN+U+rVV10 single point, 8 runs (14 atoms, spin-polarised): from 8 s (126 k-points) to 17 s (21 k-points, cell with vacuum) on 16 vCPUs, summing to 91 s.", "r²SCAN+U+rVV10 relaxation in a fixed cell, 7 runs (14 atoms, 21 k-points, spin-polarised, cell with vacuum): from 17 s (5 steps) to 26 s (6 steps) on 16 vCPUs (AMD EPYC), summing to 2.5 min.", "r²SCAN+U+rVV10 single point with band energies, 3 runs (14 atoms, 21 k-points, spin-polarised, cell with vacuum): from 28 s (bands at 30 k-points) to 40 s (bands at 58 k-points) on 16 vCPUs, summing to 1.7 min.", "HSE06 single point with band energies (14 atoms, 10 k-points, bands at 3 k-points, spin-polarised, cell with vacuum): 18 s on 32 vCPUs (AMD EPYC).", "HSE06 single point with band energies (14 atoms, 36 k-points, bands at 4 k-points, spin-polarised): 22 s on 16 vCPUs (AMD EPYC).", "Together these used 1.8 vCPU-hours."]}}